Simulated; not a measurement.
{"formula": "Ga2AlN3", "space_group": "Imm2", "property": "doping limits", "method": {"name": "r²SCAN supercells of the charged native defects, at one k-point, corrected for their size, and set against HSE06's band edges", "program": "VASP 6.6.1, with our DFT code for the band edges and the permittivity, and pydefect 0.10.1 for the correction", "known_error": "Where two crystals' limits differed by 0.75 eV or more, the one with the lower value had reached the higher measured carrier density in 26 of 26 p-type pairs, mostly against three oxides, and 36 of 47 n-type ones, and in wide gaps the limits can be too hopeful by 0.7 eV or more."}, "notes": ["The limits are from vacancies of Ga, Al and N; interstitial Ga, Al and N; the antisites N on Ga, N on Al, Ga on N, Al on N and Ga on Al. Net charges are in brackets, with any spin. With its electrons paired, each is taken at its usual charges, or, if it has none, at growing charges of both signs, up to one that is too great for it, and beyond 4 only as far as its ions' full charges lead. Unpaired electrons are tried where one of those states has a level for them. A listed state needn't be the defect's stable one anywhere in the gap, and at a high charge may include carriers that the host traps beside it. The supercell has 72 atoms, and its images lie 9.5 Å apart. There, at one mean-value k-point, away from Γ, VASP relaxed 130 defect structures with PBEsol, and then, with r²SCAN, each defect's best at each charge that it held. A relaxation stops, often at its first step in the second functional, once it is predicted to gain under 4 meV more in the first or 8 meV in the second, and that gain is counted. One that runs out of steps may have up to 50 meV left. The size correction (after Kumagai and Oba) uses a static permittivity of 9.2.", "A limit is the Fermi level at which the first of these native defects costs nothing, and says nothing of whether a dopant dissolves or is shallow.", "The remaining notes are on the crystal's structure and ground state.", "The gap in r²SCAN is typically 20 to 30% too narrow, by our tests."], "caution": "Some of these results are doubtful; see the notes after them.", "structure": {"cell": {"a": 3.151, "b": 9.453, "c": 4.451}, "sites": [["Ga", "4d", 0, 0.3341, 0], ["Al", "2a", 0, 0, 0.0011], ["N", "2b", 0, 0.5, 0.7377], ["N", "4d", 0, 0.1627, 0.7565]], "relaxed_in": "r²SCAN", "starting_structure": "a calculated one from the Alexandria database"}, "values": {"host_band_gap_eV": 3.77, "p_type_limit_above_valence_band_eV": 0.23, "n_type_limit_below_conduction_band_eV": -0.95, "growth_for_these_limits": "the best for each doping"}, "ground_state": {"method": "r²SCAN", "program": "our DFT code", "energy_above_hull_meV_per_atom": 13, "magnetic_order": "none"}, "notes_on_the_results": {"notes": ["Aligned by the mean electrostatic potential, HSE06's valence-band top lies 0.60 eV below r²SCAN's, and its conduction-band bottom 0.22 eV above r²SCAN's, whose gap is 2.95 eV with the supercell's settings. The chemical potentials are bounded by the crystal's competing phases, calculated in our DFT code with r²SCAN at 0 K, and by N₂ at 1000 K and 1 bar, with free energies from CODATA and the NIST-JANAF tables. Any lower form of its own formula is ignored. These energies put the crystal 13 meV per atom above its competing phases of other formulas, which is within the functional's error, so it is taken as level with them, which narrows the chemical potentials' range or fixes them.", "p-type limit: 0.23 eV, counted from the valence-band top into the gap. With the Fermi level there, the N vacancy (3+) costs nothing. This is with chemical potentials, counted from the elements at 0 K, of −0.28 eV for Ga, −2.23 eV for Al and −1.03 eV for N, in equilibrium with N₂ gas at 1000 K and 1 bar, solid AlN from the Materials Project and solid GaN from the Materials Project.", "In that growth, with the Fermi level at the valence-band top, the formation energies, in the order in which the donors would pin it, are −0.68 eV for the N vacancy (3+), −0.30 eV for the N vacancy (2+, spin 1/2), −0.36 eV for interstitial Al (3+), 0.62 eV for interstitial Ga (3+), 0.21 eV for the N vacancy (+), 1.02 eV for Ga on N (4+), 1.66 eV for Al on N (4+), 4.20 eV for Al on N (6+), 3.68 eV for Al on N (5+, spin 1/2), 2.36 eV for Ga on N (3+, spin 1/2), 3.12 eV for Al on N (3+, spin 1/2), 3.42 eV for interstitial N (3+), 3.29 eV for interstitial N (2+, spin 1/2), 3.32 eV for interstitial Al (2+, spin 1/2), 3.43 eV for Ga on N (2+), 3.45 eV for interstitial Ga (2+, spin 1/2), 4.88 eV for Al on N (2+), 5.97 eV for N on Al (2+), 6.22 eV for N on Ga (2+), 3.94 eV for interstitial N (+, spin 1), 4.98 eV for Ga on N (+, spin 1/2), 6.18 eV for interstitial Ga (+), 6.95 eV for N on Al (+, spin 1/2), 6.95 eV for N on Ga (+, spin 1/2) and 7.18 eV for Al on N (+, spin 1/2). Where a defect costs more at a greater charge, by these energies it never takes that charge with the Fermi level in the gap. Around the N vacancy (3+), its nearest Al (at first 1.88 Å away) moves about 0.4 Å outwards, and its 3 nearest Ga (at first 1.95 Å away) move about 0.4 Å outwards.", "n-type limit: −0.95 eV, counted from the conduction-band bottom into the gap, and so inside the band. Only with the Fermi level there would the Ga vacancy (3−) cost nothing. This is with chemical potentials, counted from the elements at 0 K, of 0.00 eV for Ga, −1.96 eV for Al and −1.31 eV for N, in equilibrium with elemental Ga, solid AlN from the Materials Project and solid GaN from the Materials Project.", "In that growth, with the Fermi level at the conduction-band bottom, the formation energies, in the order in which the acceptors would pin it, are 2.85 eV for the Ga vacancy (3−), 3.05 eV for the Al vacancy (3−), 4.64 eV for the N vacancy (3−), 3.60 eV for the N vacancy (2−, spin 1/2), 3.80 eV for the Ga vacancy (2−, spin 1/2), 3.90 eV for the Al vacancy (2−, spin 1/2), 6.90 eV for interstitial N (3−), 9.51 eV for N on Ga (4−), 9.61 eV for Ga on N (4−), 10.55 eV for N on Al (4−), 7.93 eV for Ga on N (3−, spin 1/2), 8.50 eV for N on Ga (3−, spin 1/2), 2.88 eV for the N vacancy (−), 8.96 eV for N on Al (3−, spin 1/2), 6.15 eV for Ga on N (2−), 13.23 eV for Al on N (4−), 6.73 eV for interstitial N (2−, spin 1/2), 11.44 eV for Al on N (3−, spin 1/2), 8.08 eV for N on Ga (2−), 8.57 eV for N on Al (2−), 9.71 eV for Al on N (2−), 5.11 eV for interstitial N (−), 5.91 eV for Ga on N (−, spin 1/2), 8.14 eV for N on Ga (−, spin 1/2), 8.42 eV for N on Al (−, spin 1/2) and 9.29 eV for Al on N (−, spin 1/2). Where a defect costs more at a greater charge, by these energies it never takes that charge with the Fermi level in the gap. Around the Ga vacancy (3−), its 4 nearest N (at first 1.95 Å away) move about 0.15 Å outwards.", "HSE06 often falls short in a gap this wide. DD-RSH-CAM, a hybrid whose exact exchange follows the crystal's screening in r²SCAN, puts the band edges 4.3 eV apart, by our DFT code and without spin–orbit coupling. With its edges in place of HSE06's, the same defects would give a p-type limit of 0.68 eV and an n-type limit of −0.85 eV. In our tests on four oxides and nitrides, published n-type limits lay within about 0.2 eV of DD-RSH-CAM's, and three p-type ones between the two hybrids'.", "N on Ga (4+), N on Ga (3+), N on Al (4+), N on Al (3+), Ga on N (6+) and Ga on N (5+) are left out, since each doesn't hold that charge here, and takes electrons from the valence band or from distant atoms. N on Ga (6−), N on Ga (5−), N on Al (6−), N on Al (5−), Ga on Al (2−) and Ga on Al (−) are left out, since each doesn't hold that charge here, and gives electrons to the conduction band or to distant atoms. Whether a defect holds a charge was tested only in PBEsol or r²SCAN, so a state that is left out might be held with the Fermi level between r²SCAN's band edge and HSE06's. Both limits lie beyond r²SCAN's own band edges, so such a state could pin the Fermi level sooner. A hole or an electron in a wide orbital that is made of a band's own states is taken to move with that band's edge from r²SCAN to HSE06. The formation energies above include that change, which is 0.22 eV for interstitial Al (2+, spin 1/2). Far inside a band, a charge state that wasn't calculated can form first. So may one that the defect doesn't hold at the band's edge. Such a limit can therefore be too hopeful, by up to about 1 eV."]}, "run_times": {"this_property": ["Our DFT code, r²SCAN single point (6 atoms, 135 k-points): 6 s on 4 vCPUs (Intel Xeon Platinum 8488C).", "Our DFT code, HSE06 single point (6 atoms, 135 k-points): 12 s on 16 vCPUs (AMD EPYC).", "Our DFT code, r²SCAN single point with band energies (6 atoms, 243 k-points, bands at 4 k-points): 9 s on 4 vCPUs (Intel Xeon Platinum 8175M).", "Our DFT code, r²SCAN DFPT Γ-point phonons, permittivity and Born charges with their ground state (6 atoms, 240 k-points, further k-points of its own for the field's response): 40 s on 4 vCPUs (Intel Xeon 6975P-C).", "pydefect, finite-size charge corrections, 182 runs: 2 to 3 s each on 4 vCPUs, summing to 6.7 min.", "Our DFT code, r²SCAN DFPT permittivity and Born charges with their ground state (6 atoms, 240 k-points, further k-points of its own for the field's response): 14 s on 4 vCPUs (Intel Xeon 6975P-C).", "Our DFT code, RPA@r²SCAN dielectric matrix at one q-point with its ground state (6 atoms, 9 k-points, 595 empty bands, 150 eV screening cutoff): 7 s on 4 vCPUs (AMD EPYC).", "Our DFT code, DD-RSH-CAM single point (6 atoms, 135 k-points): 11 s on 16 vCPUs (Intel Xeon).", "Its runs, timed or not, include those on the perfect crystal, and any on an element, but not those behind its hull of competing phases."]}}